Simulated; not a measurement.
{"material": "La on diamond(110)", "family": "contacts to diamond", "design": {"semiconductor": "diamond", "face": "(110)", "contact": "La", "termination": null}, "name": "La on diamond(110)", "semiconductor": "diamond", "semiconductor_face": "(110)", "contact": "La", "contact_structure": "fcc", "contact_space_group": "Fm-3m", "spin": "none, so any magnetic order is left out", "terminating_element": null, "segregated_element": null, "method": "Periodic cells of alternating semiconductor and contact, each with two interfaces and its own orientation of the contact, which takes the strain. The learned potential PET-MAD chose each cell's endings and arrangement. Our DFT code then relaxed all but the semiconductor's middle in r²SCAN (PAW, 480 eV). A barrier joins r²SCAN's Fermi level to the bulk's HSE06 band edges through the electrostatic potential in that middle, with spin–orbit coupling in the valence edge. It and the interface energy are means of the cell's two interfaces. The interface energy is against the bulk semiconductor and the strained contact, whose strain energy is the learned potential's, at the chemical potentials given, which are in the middle of any range that is left free, and against the pure element for any added atoms. That with no reservoir has each cell at the potentials that favour it least, of those that the two crystals allow. A relaxation has settled once its forces are under 0.12 eV/Å and the next step promises under 0.03 eV, or once they are under 0.35 eV/Å and two steps have gained under 0.03 eV.", "check_against_measurements": {"summary": "This method failed its comparison with measurements on such contacts. Against published hole barriers of 38 contacts on bare or terminated diamond, it was 0.62 eV off (root mean square), and 0.31 eV too high on average. The difference between two contacts or terminations was 0.66 eV off, which ties with the 0.67 eV of predicting none. Compounds and interface energies are unchecked. That comparison came before terminated faces were made to keep their order, and a rerun of most of those cases was no better. The calculated gap is 5.30 eV, against a measured 5.47 (as quoted by Baumann and Nemanich, Journal of Applied Physics 83, 2072, 1998). So these values are this method's, and aren't known to be a real contact's.", "properties": {}}, "notes": ["every interface is clean and at 0 K; the search lets the outer 3 to 4 Å of each crystal mix, which for a reactive metal can take up most or all of the contact, as that may be only 11 Å thick", "the search is short and can miss the lowest arrangement, and the barriers have no image lowering or band bending", "the k-mesh is shifted to leave out the zone's centre, so states at a band's very edge aren't sampled; a negative barrier means that the Fermi level lies in the band, and its size is rough", "VASP supplied the band edges' small steps from the k-mesh to the true extrema, and the spin–orbit shift"], "caution": "Some of these results are doubtful; see the notes after them.", "electron_barrier_eV": 4.09, "hole_barrier_eV": 1.2, "hse06_band_gap_eV": 5.3, "interface_energy_J_per_m2": 2.9, "interface_energy_with_no_reservoir_J_per_m2": 2.9, "values_are": "means over the cells", "cells_without_a_result": 0, "barrier_standard_error_eV": 0.07, "barrier_standard_error_is": "from the 0.14 eV by which such a contact's cells usually scatter", "chemical_potentials_against_the_elements_eV": {"C": 0.0, "La": 0.0}, "cells": [{"contact_face": "(100)", "contact_strains_percent": [1.1, -4.7], "area_angstrom2": 53.8, "formula": "C144La24", "electron_barrier_eV": 4.1, "hole_barrier_eV": 1.2, "interface_energy_J_per_m2": 2.73, "k_mesh": [4, 4, 1], "largest_force_eV_per_angstrom": 0.383, "relaxation_settled": false, "thickest_mixed_layer_angstrom": 0.0, "contact_atoms": 24, "contact_atoms_over_3.6_angstrom_from_the_semiconductors": 16, "structure_from_the_learned_potential": {"lattice_angstrom": [[0.0, 7.121, 0.0], [-7.553, 0.0, 0.0], [-1.966, -0.037, 31.728]], "species": ["La", "La", "La", "La", "La", "La", "La", "La", "C", "C", "C", "C", "C", "C", "C", "C", "C", "C", "C", "C", "C", "C", "C", "C", "C", "C", "C", "C", "C", "C", "C", "C", "C", "C", "C", "C", "C", "C", "C", "C", "C", "C", "C", "C", "C", "C", "C", "C", "C", "C", "C", "C", "C", "C", "C", "C", "C", "C", "C", "C", "C", "C", "C", "C", "C", "C", "C", "C", "C", "C", "C", "C", "C", "C", "C", "C", "C", "C", "C", "C", "C", "C", "C", "C", "C", "C", "C", "C", "C", "C", "C", "C", "C", "C", "C", "C", "C", "C", "C", "C", "C", "C", "C", "C", "C", "C", "C", "C", "C", "C", "C", "C", "C", "C", "C", "C", "C", "C", "C", "C", "C", "C", "C", "C", "C", "C", "C", "C", "C", "C", "C", "C", "C", "C", "C", "C", "C", "C", "C", "C", "C", "C", "C", "C", "C", "C", "C", "C", "C", "C", "C", "C", "La", "La", "La", "La", "La", "La", "La", "La", "La", "La", "La", "La", "La", "La", "La", "La"], "cartesian_positions_angstrom": [[-0.807, 2.104, -11.979], [-4.164, 5.829, -11.988], [-0.411, 5.696, -11.865], [-4.552, 2.32, -11.736], [-5.591, 3.989, -8.802], [-7.008, 0.443, -8.802], [-1.793, 4.007, -8.81], [-3.275, 0.443, -8.81], [-7.551, 2.651, -6.96], [-5.04, 6.209, -6.96], [-1.262, 1.804, -6.958], [-3.776, 5.36, -6.96], [-6.283, 1.838, -6.886], [-2.514, 6.176, -6.891], [-6.307, 5.392, -6.892], [-2.527, 2.616, -6.892], [-5.025, 2.617, -6.827], [-0.011, 6.175, -6.835], [-1.258, 5.395, -6.838], [-3.78, 1.832, -6.835], [-5.037, 0.01, -5.692], [-7.562, 3.566, -5.688], [-1.26, 0.883, -5.693], [-3.779, 4.441, -5.692], [-6.303, 0.879, -5.669], [-2.513, 3.572, -5.672], [-6.298, 4.438, -5.673], [-2.52, 7.131, -5.671], [-5.037, 3.584, -5.657], [-7.56, 0.02, -5.659], [-1.26, 4.434, -5.658], [-3.779, 0.865, -5.659], [-1.263, 1.782, -4.419], [-7.553, 2.664, -4.417], [-3.78, 5.342, -4.42], [-5.037, 6.232, -4.42], [-6.294, 5.339, -4.41], [-6.291, 1.779, -4.405], [-2.522, 2.673, -4.408], [-2.524, 6.234, -4.406], [-1.263, 5.344, -4.397], [-3.778, 1.777, -4.399], [-7.554, 6.23, -4.397], [-5.034, 2.672, -4.396], [0.0, 0.0, -3.147], [-1.259, 4.451, -3.147], [0.0, 3.561, -3.147], [-1.259, 0.89, -3.147], [-5.036, 0.0, -3.147], [-6.294, 4.451, -3.147], [-5.036, 3.561, -3.147], [-6.294, 0.89, -3.147], [-2.518, 0.0, -3.147], [-3.777, 4.451, -3.147], [-2.518, 3.561, -3.147], [-3.777, 0.89, -3.147], [-6.294, 1.78, -1.888], [0.0, 6.231, -1.888], [-6.294, 5.341, -1.888], [0.0, 2.67, -1.888], [-3.777, 1.78, -1.888], [-5.036, 6.231, -1.888], [-3.777, 5.341, -1.888], [-5.036, 2.67, -1.888], [-1.259, 1.78, -1.888], [-2.518, 6.231, -1.888], [-1.259, 5.341, -1.888], [-2.518, 2.67, -1.888], [-5.036, 3.561, -0.629], [-6.294, 0.89, -0.629], [-5.036, 0.0, -0.629], [-6.294, 4.451, -0.629], [-2.518, 3.561, -0.629], [-3.777, 0.89, -0.629], [-2.518, 0.0, -0.629], [-3.777, 4.451, -0.629], [0.0, 3.561, -0.629], [-1.259, 0.89, -0.629], [0.0, 0.0, -0.629], [-1.259, 4.451, -0.629], [-3.777, 5.341, 0.629], [-5.036, 2.67, 0.629], [-3.777, 1.78, 0.629], [-5.036, 6.231, 0.629], [-1.259, 5.341, 0.629], [-2.518, 2.67, 0.629], [-1.259, 1.78, 0.629], [-2.518, 6.231, 0.629], [-6.294, 5.341, 0.629], [-7.553, 2.67, 0.629], [-6.294, 1.78, 0.629], [-7.553, 6.231, 0.629], [-2.518, 0.0, 1.888], [-3.777, 4.451, 1.888], [-2.518, 3.561, 1.888], [-3.777, 0.89, 1.888], [0.0, 0.0, 1.888], [-1.259, 4.451, 1.888], [0.0, 3.561, 1.888], [-1.259, 0.89, 1.888], [-5.036, 0.0, 1.888], [-6.294, 4.451, 1.888], [-5.036, 3.561, 1.888], [-6.294, 0.89, 1.888], [-1.259, 1.78, 3.147], [-2.518, 6.231, 3.147], [-1.259, 5.341, 3.147], [-2.518, 2.67, 3.147], [-6.294, 1.78, 3.147], [-7.553, 6.231, 3.147], [-6.294, 5.341, 3.147], [-7.553, 2.67, 3.147], [-3.777, 1.78, 3.147], [-5.036, 6.231, 3.147], [-3.777, 5.341, 3.147], [-5.036, 2.67, 3.147], [-1.259, 4.454, 4.395], [-0.002, 3.56, 4.396], [-3.774, 0.89, 4.396], [-6.295, 4.45, 4.404], [-2.516, -0.002, 4.407], [-5.029, 7.117, 4.398], [-2.516, 3.56, 4.405], [-6.288, 0.889, 4.406], [-1.258, 0.888, 4.416], [-7.55, 0.002, 4.417], [-3.776, 4.448, 4.418], [-5.035, 3.56, 4.422], [0.003, 2.647, 5.655], [-1.254, 5.366, 5.659], [-3.771, 1.802, 5.656], [-5.032, 6.205, 5.658], [-2.516, 6.22, 5.671], [-6.291, 5.35, 5.668], [-2.516, 2.66, 5.669], [-6.294, 1.79, 5.67], [-1.253, 1.788, 5.689], [0.002, 6.226, 5.69], [-5.028, 2.656, 5.692], [-3.777, 5.349, 5.688], [-0.005, 3.616, 6.827], [-3.781, 0.837, 6.832], [-5.024, 0.052, 6.834], [-1.248, 4.401, 6.833], [-2.523, 0.058, 6.885], [-6.3, 4.391, 6.882], [-2.504, 3.624, 6.882], [-6.28, 0.833, 6.888], [-5.035, 3.583, 6.951], [-1.26, 0.875, 6.959], [0.002, 0.027, 6.955], [-3.772, 4.432, 6.954], [-7.039, 2.221, 8.808], [-3.245, 2.227, 8.807], [-5.605, 5.78, 8.808], [-1.834, 5.774, 8.817], [-0.706, 4.086, 11.668], [-4.361, 0.338, 11.797], [-0.594, 0.482, 11.969], [-4.496, 3.915, 11.958], [-6.784, 5.802, 14.391], [-2.982, 5.712, 14.386], [-5.857, 2.283, 14.37], [-2.061, 2.134, 14.39], [-4.756, 4.128, 17.321], [-0.972, 3.893, 17.298], [-4.137, 0.616, 17.306], [-0.35, 0.353, 17.249]]}, "structure_relaxed_in_r2scan": {"lattice_angstrom": [[0.0, 7.121, 0.0], [-7.553, 0.0, 0.0], [-1.975, 0.058, 31.929]], "species": ["La", "La", "La", "La", "La", "La", "La", "La", "C", "C", "C", "C", "C", "C", "C", "C", "C", "C", "C", "C", "C", "C", "C", "C", "C", "C", "C", "C", "C", "C", "C", "C", "C", "C", "C", "C", "C", "C", "C", "C", "C", "C", "C", "C", "C", "C", "C", "C", "C", "C", "C", "C", "C", "C", "C", "C", "C", "C", "C", "C", "C", "C", "C", "C", "C", "C", "C", "C", "C", "C", "C", "C", "C", "C", "C", "C", "C", "C", "C", "C", "C", "C", "C", "C", "C", "C", "C", "C", "C", "C", "C", "C", "C", "C", "C", "C", "C", "C", "C", "C", "C", "C", "C", "C", "C", "C", "C", "C", "C", "C", "C", "C", "C", "C", "C", "C", "C", "C", "C", "C", "C", "C", "C", "C", "C", "C", "C", "C", "C", "C", "C", "C", "C", "C", "C", "C", "C", "C", "C", "C", "C", "C", "C", "C", "C", "C", "C", "C", "C", "C", "C", "C", "La", "La", "La", "La", "La", "La", "La", "La", "La", "La", "La", "La", "La", "La", "La", "La"], "cartesian_positions_angstrom": [[-0.678, 2.24, -12.027], [-4.296, 5.707, -12.048], [-0.521, 5.806, -11.943], [-4.493, 2.153, -11.906], [-5.434, 4.054, -8.779], [-7.172, 0.501, -8.773], [-1.64, 3.935, -8.769], [-3.404, 0.363, -8.775], [-7.554, 2.634, -6.92], [-5.042, 6.194, -6.925], [-1.266, 1.816, -6.922], [-3.779, 5.375, -6.922], [-6.292, 1.842, -6.866], [-2.518, 6.168, -6.865], [-6.3, 5.401, -6.863], [-2.525, 2.606, -6.855], [-5.036, 2.611, -6.832], [-0.006, 6.163, -6.833], [-1.26, 5.4, -6.839], [-3.782, 1.843, -6.839], [-5.041, 0.011, -5.686], [-7.556, 3.569, -5.68], [-1.26, 0.882, -5.681], [-3.779, 4.445, -5.679], [-6.296, 0.874, -5.67], [-2.524, 3.579, -5.667], [-6.3, 4.432, -5.669], [-2.514, 7.137, -5.673], [-5.034, 3.582, -5.66], [-7.558, 0.02, -5.664], [-1.259, 4.431, -5.66], [-3.779, 0.865, -5.663], [-1.26, 1.789, -4.409], [-7.55, 2.662, -4.409], [-3.776, 5.351, -4.407], [-5.036, 6.227, -4.413], [-6.297, 5.347, -4.407], [-6.288, 1.786, -4.405], [-2.524, 2.662, -4.404], [-2.514, 6.227, -4.406], [-1.255, 5.342, -4.4], [-3.78, 1.777, -4.402], [-7.555, 6.232, -4.399], [-5.03, 2.67, -4.398], [0.0, 0.0, -3.147], [-1.259, 4.451, -3.147], [0.0, 3.561, -3.147], [-1.259, 0.89, -3.147], [-5.036, 0.0, -3.147], [-6.294, 4.451, -3.147], [-5.036, 3.561, -3.147], [-6.294, 0.89, -3.147], [-2.518, 0.0, -3.147], [-3.777, 4.451, -3.147], [-2.518, 3.561, -3.147], [-3.777, 0.89, -3.147], [-6.294, 1.78, -1.888], [0.0, 6.231, -1.888], [-6.294, 5.341, -1.888], [0.0, 2.67, -1.888], [-3.777, 1.78, -1.888], [-5.036, 6.231, -1.888], [-3.777, 5.341, -1.888], [-5.036, 2.67, -1.888], [-1.259, 1.78, -1.888], [-2.518, 6.231, -1.888], [-1.259, 5.341, -1.888], [-2.518, 2.67, -1.888], [-5.036, 3.561, -0.629], [-6.294, 0.89, -0.629], [-5.036, 0.0, -0.629], [-6.294, 4.451, -0.629], [-2.518, 3.561, -0.629], [-3.777, 0.89, -0.629], [-2.518, 0.0, -0.629], [-3.777, 4.451, -0.629], [0.0, 3.561, -0.629], [-1.259, 0.89, -0.629], [0.0, 0.0, -0.629], [-1.259, 4.451, -0.629], [-3.777, 5.341, 0.629], [-5.036, 2.67, 0.629], [-3.777, 1.78, 0.629], [-5.036, 6.231, 0.629], [-1.259, 5.341, 0.629], [-2.518, 2.67, 0.629], [-1.259, 1.78, 0.629], [-2.518, 6.231, 0.629], [-6.294, 5.341, 0.629], [-7.553, 2.67, 0.629], [-6.294, 1.78, 0.629], [-7.553, 6.231, 0.629], [-2.518, 0.0, 1.888], [-3.777, 4.451, 1.888], [-2.518, 3.561, 1.888], [-3.777, 0.89, 1.888], [0.0, 0.0, 1.888], [-1.259, 4.451, 1.888], [0.0, 3.561, 1.888], [-1.259, 0.89, 1.888], [-5.036, 0.0, 1.888], [-6.294, 4.451, 1.888], [-5.036, 3.561, 1.888], [-6.294, 0.89, 1.888], [-1.259, 1.78, 3.147], [-2.518, 6.231, 3.147], [-1.259, 5.341, 3.147], [-2.518, 2.67, 3.147], [-6.294, 1.78, 3.147], [-7.553, 6.231, 3.147], [-6.294, 5.341, 3.147], [-7.553, 2.67, 3.147], [-3.777, 1.78, 3.147], [-5.036, 6.231, 3.147], [-3.777, 5.341, 3.147], [-5.036, 2.67, 3.147], [-1.258, 4.449, 4.404], [-0.001, 3.562, 4.395], [-3.777, 0.892, 4.398], [-6.297, 4.445, 4.405], [-2.523, 0.005, 4.407], [-5.034, 7.13, 4.395], [-2.521, 3.57, 4.401], [-6.296, 0.886, 4.404], [-1.265, 0.887, 4.413], [-7.558, 0.013, 4.405], [-3.782, 4.446, 4.412], [-5.038, 3.568, 4.408], [-0.009, 2.656, 5.66], [-1.251, 5.368, 5.661], [-3.784, 1.804, 5.659], [-5.035, 6.218, 5.657], [-2.518, 6.215, 5.672], [-6.296, 5.36, 5.668], [-2.522, 2.662, 5.669], [-6.299, 1.798, 5.668], [-1.267, 1.796, 5.684], [0.005, 6.23, 5.68], [-5.043, 2.663, 5.68], [-3.779, 5.357, 5.681], [-0.004, 3.626, 6.835], [-3.78, 0.83, 6.836], [-5.034, 0.066, 6.832], [-1.258, 4.392, 6.837], [-2.524, 0.063, 6.862], [-6.301, 4.393, 6.862], [-2.516, 3.627, 6.863], [-6.289, 0.834, 6.866], [-5.042, 3.601, 6.92], [-1.263, 0.852, 6.92], [0.005, 0.04, 6.924], [-3.776, 4.417, 6.919], [-7.174, 2.165, 8.778], [-3.407, 2.298, 8.773], [-5.435, 5.728, 8.77], [-1.652, 5.861, 8.776], [-0.614, 4.027, 11.907], [-4.516, 0.468, 11.928], [-0.73, 0.452, 12.059], [-4.404, 4.036, 12.038], [-6.42, 5.834, 14.534], [-2.632, 5.756, 14.524], [-6.273, 2.282, 14.5], [-2.491, 2.21, 14.512], [-4.518, 4.036, 17.423], [-0.738, 4.029, 17.417], [-4.412, 0.5, 17.437], [-0.609, 0.476, 17.406]]}}, {"contact_face": "(110)", "contact_strains_percent": [-4.7, -4.7], "area_angstrom2": 53.8, "formula": "C144La21", "electron_barrier_eV": 4.1, "hole_barrier_eV": 1.19, "interface_energy_J_per_m2": 2.88, "k_mesh": [4, 4, 1], "largest_force_eV_per_angstrom": 0.274, "relaxation_settled": false, "thickest_mixed_layer_angstrom": 0.0, "contact_atoms": 21, "contact_atoms_over_3.6_angstrom_from_the_semiconductors": 13, "structure_from_the_learned_potential": {"lattice_angstrom": [[5.035, 3.561, 0.0], [-5.035, 7.121, 0.0], [-3.066, 1.945, 29.616]], "species": ["La", "La", "La", "La", "La", "La", "C", "C", "C", "C", "C", "C", "C", "C", "C", "C", "C", "C", "C", "C", "C", "C", "C", "C", "C", "C", "C", "C", "C", "C", "C", "C", "C", "C", "C", "C", "C", "C", "C", "C", "C", "C", "C", "C", "C", "C", "C", "C", "C", "C", "C", "C", "C", "C", "C", "C", "C", "C", "C", "C", "C", "C", "C", "C", "C", "C", "C", "C", "C", "C", "C", "C", "C", "C", "C", "C", "C", "C", "C", "C", "C", "C", "C", "C", "C", "C", "C", "C", "C", "C", "C", "C", "C", "C", "C", "C", "C", "C", "C", "C", "C", "C", "C", "C", "C", "C", "C", "C", "C", "C", "C", "C", "C", "C", "C", "C", "C", "C", "C", "C", "C", "C", "C", "C", "C", "C", "C", "C", "C", "C", "C", "C", "C", "C", "C", "C", "C", "C", "C", "C", "C", "C", "C", "C", "C", "C", "C", "C", "C", "C", "La", "La", "La", "La", "La", "La", "La", "La", "La", "La", "La", "La", "La", "La", "La"], "cartesian_positions_angstrom": [[-0.6, 8.66, -11.661], [0.607, 2.197, -11.578], [3.122, 4.023, -8.867], [0.681, 7.535, -8.816], [-3.217, 7.578, -8.778], [-0.608, 4.005, -8.774], [2.517, 6.21, -6.965], [1.259, 5.347, -6.97], [-1.265, 8.92, -6.956], [-0.011, 9.774, -6.962], [-0.006, 6.153, -6.888], [-3.777, 5.412, -6.884], [-1.246, 1.85, -6.891], [2.504, 2.597, -6.895], [-2.516, 6.193, -6.85], [0.012, 2.629, -6.837], [-1.271, 5.379, -6.849], [1.25, 1.826, -6.827], [2.507, 7.125, -5.691], [-1.247, 7.994, -5.696], [1.273, 4.443, -5.697], [5.027, 3.577, -5.693], [0.005, 7.124, -5.678], [3.767, 4.432, -5.685], [2.52, 3.566, -5.684], [1.251, 8.0, -5.675], [-2.509, 7.143, -5.653], [0.005, 3.585, -5.655], [-3.781, 7.982, -5.655], [-1.264, 4.428, -5.652], [2.523, 6.228, -4.411], [-1.251, 8.902, -4.418], [1.27, 5.337, -4.415], [0.0, 9.794, -4.418], [3.78, 5.331, -4.412], [0.006, 6.227, -4.405], [2.519, 2.668, -4.408], [1.259, 8.9, -4.407], [-2.517, 6.232, -4.394], [-0.006, 2.674, -4.393], [-1.262, 5.341, -4.398], [1.249, 1.781, -4.399], [-2.518, 7.121, -3.147], [1.259, 8.011, -3.147], [2.518, 3.561, -3.147], [-3.777, 8.011, -3.147], [0.0, 3.561, -3.147], [3.777, 4.451, -3.147], [0.0, 7.121, -3.147], [-1.259, 4.451, -3.147], [0.0, 0.0, -3.147], [-1.259, 8.011, -3.147], [-2.518, 3.561, -3.147], [1.259, 4.451, -3.147], [-1.259, 8.902, -1.888], [-2.518, 6.231, -1.888], [3.777, 5.341, -1.888], [2.518, 2.67, -1.888], [1.259, 5.341, -1.888], [0.0, 2.67, -1.888], [-3.777, 5.341, -1.888], [0.0, 6.231, -1.888], [1.259, 1.78, -1.888], [0.0, 9.792, -1.888], [-1.259, 5.341, -1.888], [2.518, 6.231, -1.888], [0.0, 0.0, -0.629], [-1.259, 8.011, -0.629], [0.0, 3.561, -0.629], [3.777, 4.451, -0.629], [-2.518, 3.561, -0.629], [1.259, 4.451, -0.629], [-2.518, 7.121, -0.629], [1.259, 8.011, -0.629], [2.518, 3.561, -0.629], [1.259, 0.89, -0.629], [0.0, 7.121, -0.629], [-1.259, 4.451, -0.629], [1.259, 1.78, 0.629], [0.0, 9.792, 0.629], [1.259, 5.341, 0.629], [0.0, 2.67, 0.629], [-1.259, 5.341, 0.629], [2.518, 6.231, 0.629], [-1.259, 8.902, 0.629], [-2.518, 6.231, 0.629], [-1.259, 1.78, 0.629], [2.518, 2.67, 0.629], [-3.777, 5.341, 0.629], [0.0, 6.231, 0.629], [2.518, 3.561, 1.888], [1.259, 0.89, 1.888], [-2.518, 3.561, 1.888], [1.259, 4.451, 1.888], [0.0, 7.121, 1.888], [-1.259, 4.451, 1.888], [0.0, 0.0, 1.888], [-1.259, 8.011, 1.888], [0.0, 3.561, 1.888], [3.777, 4.451, 1.888], [-2.518, 7.121, 1.888], [1.259, 8.011, 1.888], [-1.259, 1.78, 3.147], [2.518, 2.67, 3.147], [-1.259, 5.341, 3.147], [2.518, 6.231, 3.147], [-3.777, 5.341, 3.147], [0.0, 6.231, 3.147], [1.259, 1.78, 3.147], [0.0, 9.792, 3.147], [1.259, 5.341, 3.147], [0.0, 2.67, 3.147], [-1.259, 8.902, 3.147], [-2.518, 6.231, 3.147], [1.26, 4.456, 4.401], [-1.256, 8.011, 4.396], [2.516, 3.564, 4.395], [0.001, 7.124, 4.4], [3.779, 4.453, 4.406], [-2.52, 7.121, 4.407], [1.263, 8.011, 4.408], [-0.004, 3.563, 4.408], [-5.033, 7.12, 4.408], [-3.784, 8.01, 4.418], [-1.26, 4.456, 4.414], [-2.51, 3.566, 4.413], [2.509, 2.65, 5.652], [1.265, 5.368, 5.664], [-0.003, 6.212, 5.662], [-1.26, 8.924, 5.644], [-2.53, 6.222, 5.676], [-0.007, 2.666, 5.68], [-3.779, 5.355, 5.672], [-1.254, 1.791, 5.673], [-1.272, 5.359, 5.688], [2.529, 6.229, 5.69], [0.003, 9.781, 5.68], [1.248, 1.796, 5.689], [1.259, 4.402, 6.832], [2.504, 3.616, 6.832], [-1.256, 7.97, 6.819], [-0.02, 7.164, 6.857], [-2.514, 7.191, 6.88], [0.002, 3.645, 6.888], [3.762, 4.379, 6.87], [1.238, 7.946, 6.895], [-1.266, 4.436, 6.957], [-2.526, 3.591, 6.958], [-3.781, 7.995, 6.945], [-5.039, 7.137, 6.943], [-3.131, 5.817, 8.816], [0.673, 5.761, 8.817], [-1.802, 9.275, 8.724], [-0.534, 2.114, 8.825], [1.908, 3.272, 11.479], [-1.776, 3.871, 11.758], [1.122, 5.763, 12.998], [-0.125, 0.289, 12.354], [-1.455, 7.379, 12.42], [-1.036, 3.341, 14.855], [2.243, 2.54, 14.837], [1.187, 9.232, 14.808], [0.682, 5.971, 16.16], [-0.405, 0.594, 17.446], [-1.738, 7.612, 17.344]]}, "structure_relaxed_in_r2scan": {"lattice_angstrom": [[5.035, 3.561, 0.0], [-5.035, 7.121, 0.0], [-2.806, 2.442, 30.049]], "species": ["La", "La", "La", "La", "La", "La", "C", "C", "C", "C", "C", "C", "C", "C", "C", "C", "C", "C", "C", "C", "C", "C", "C", "C", "C", "C", "C", "C", "C", "C", "C", "C", "C", "C", "C", "C", "C", "C", "C", "C", "C", "C", "C", "C", "C", "C", "C", "C", "C", "C", "C", "C", "C", "C", "C", "C", "C", "C", "C", "C", "C", "C", "C", "C", "C", "C", "C", "C", "C", "C", "C", "C", "C", "C", "C", "C", "C", "C", "C", "C", "C", "C", "C", "C", "C", "C", "C", "C", "C", "C", "C", "C", "C", "C", "C", "C", "C", "C", "C", "C", "C", "C", "C", "C", "C", "C", "C", "C", "C", "C", "C", "C", "C", "C", "C", "C", "C", "C", "C", "C", "C", "C", "C", "C", "C", "C", "C", "C", "C", "C", "C", "C", "C", "C", "C", "C", "C", "C", "C", "C", "C", "C", "C", "C", "C", "C", "C", "C", "C", "C", "La", "La", "La", "La", "La", "La", "La", "La", "La", "La", "La", "La", "La", "La", "La"], "cartesian_positions_angstrom": [[-0.951, 8.717, -12.074], [0.289, 1.903, -11.767], [3.314, 3.874, -8.826], [0.829, 7.458, -8.789], [-3.038, 7.498, -8.775], [-0.533, 3.966, -8.765], [2.521, 6.199, -6.917], [1.267, 5.367, -6.927], [-1.253, 8.93, -6.919], [0.001, 9.756, -6.915], [-0.003, 6.143, -6.862], [-3.772, 5.422, -6.876], [-1.256, 1.857, -6.894], [2.514, 2.588, -6.868], [-2.508, 6.183, -6.823], [0.004, 2.618, -6.819], [-1.265, 5.389, -6.849], [1.25, 1.834, -6.849], [2.521, 7.14, -5.689], [-1.255, 7.988, -5.682], [1.271, 4.432, -5.685], [5.027, 3.579, -5.688], [0.004, 7.138, -5.677], [3.778, 4.445, -5.679], [2.527, 3.575, -5.678], [1.263, 7.996, -5.681], [-2.517, 7.136, -5.65], [0.011, 3.577, -5.655], [-3.785, 7.989, -5.662], [-1.257, 4.432, -5.662], [2.512, 6.231, -4.415], [-1.252, 8.907, -4.414], [1.26, 5.344, -4.416], [0.004, 9.788, -4.415], [3.772, 5.35, -4.404], [0.002, 6.228, -4.406], [2.521, 2.664, -4.406], [1.261, 8.902, -4.409], [-2.513, 6.228, -4.393], [0.003, 2.668, -4.397], [-1.256, 5.342, -4.4], [1.26, 1.784, -4.402], [-2.518, 7.121, -3.147], [1.259, 8.011, -3.147], [2.518, 3.561, -3.147], [-3.777, 8.011, -3.147], [0.0, 3.561, -3.147], [3.777, 4.451, -3.147], [0.0, 7.121, -3.147], [-1.259, 4.451, -3.147], [0.0, 0.0, -3.147], [-1.259, 8.011, -3.147], [-2.518, 3.561, -3.147], [1.259, 4.451, -3.147], [-1.259, 8.902, -1.888], [-2.518, 6.231, -1.888], [3.777, 5.341, -1.888], [2.518, 2.67, -1.888], [1.259, 5.341, -1.888], [0.0, 2.67, -1.888], [-3.777, 5.341, -1.888], [0.0, 6.231, -1.888], [1.259, 1.78, -1.888], [0.0, 9.792, -1.888], [-1.259, 5.341, -1.888], [2.518, 6.231, -1.888], [0.0, 0.0, -0.629], [-1.259, 8.011, -0.629], [0.0, 3.561, -0.629], [3.777, 4.451, -0.629], [-2.518, 3.561, -0.629], [1.259, 4.451, -0.629], [-2.518, 7.121, -0.629], [1.259, 8.011, -0.629], [2.518, 3.561, -0.629], [1.259, 0.89, -0.629], [0.0, 7.121, -0.629], [-1.259, 4.451, -0.629], [1.259, 1.78, 0.629], [0.0, 9.792, 0.629], [1.259, 5.341, 0.629], [0.0, 2.67, 0.629], [-1.259, 5.341, 0.629], [2.518, 6.231, 0.629], [-1.259, 8.902, 0.629], [-2.518, 6.231, 0.629], [-1.259, 1.78, 0.629], [2.518, 2.67, 0.629], [-3.777, 5.341, 0.629], [0.0, 6.231, 0.629], [2.518, 3.561, 1.888], [1.259, 0.89, 1.888], [-2.518, 3.561, 1.888], [1.259, 4.451, 1.888], [0.0, 7.121, 1.888], [-1.259, 4.451, 1.888], [0.0, 0.0, 1.888], [-1.259, 8.011, 1.888], [0.0, 3.561, 1.888], [3.777, 4.451, 1.888], [-2.518, 7.121, 1.888], [1.259, 8.011, 1.888], [-1.259, 1.78, 3.147], [2.518, 2.67, 3.147], [-1.259, 5.341, 3.147], [2.518, 6.231, 3.147], [-3.777, 5.341, 3.147], [0.0, 6.231, 3.147], [1.259, 1.78, 3.147], [0.0, 9.792, 3.147], [1.259, 5.341, 3.147], [0.0, 2.67, 3.147], [-1.259, 8.902, 3.147], [-2.518, 6.231, 3.147], [1.264, 4.446, 4.394], [-1.262, 8.006, 4.389], [2.518, 3.559, 4.41], [-0.002, 7.122, 4.402], [3.776, 4.449, 4.403], [-2.526, 7.123, 4.407], [1.26, 8.003, 4.406], [-0.001, 3.568, 4.408], [-5.035, 7.125, 4.416], [-3.781, 8.01, 4.414], [-1.262, 4.45, 4.416], [-2.513, 3.564, 4.417], [2.513, 2.643, 5.675], [1.263, 5.354, 5.654], [-0.004, 6.206, 5.662], [-1.251, 8.91, 5.646], [-2.516, 6.216, 5.676], [-0.005, 2.662, 5.681], [-3.773, 5.353, 5.676], [-1.256, 1.792, 5.675], [-1.262, 5.356, 5.69], [2.522, 6.21, 5.686], [0.008, 9.77, 5.682], [1.248, 1.797, 5.694], [1.265, 4.399, 6.812], [2.51, 3.628, 6.872], [-1.244, 7.95, 6.801], [-0.002, 7.158, 6.859], [-2.51, 7.181, 6.884], [0.001, 3.634, 6.909], [3.773, 4.37, 6.839], [1.25, 7.918, 6.856], [-1.264, 4.418, 6.917], [-2.517, 3.596, 6.928], [-3.774, 7.972, 6.926], [-5.032, 7.133, 6.935], [-3.1, 5.721, 8.789], [0.681, 5.621, 8.829], [-1.823, 9.133, 8.728], [-0.542, 2.015, 8.8], [1.68, 3.088, 11.554], [-1.746, 4.216, 11.911], [1.282, 5.769, 12.98], [-0.146, 0.514, 12.39], [-1.159, 7.63, 12.244], [-0.953, 2.949, 15.201], [2.791, 2.859, 14.969], [1.658, 9.611, 15.03], [0.252, 6.311, 16.001], [-0.085, 0.659, 18.066], [-1.504, 8.095, 17.957]]}}, {"contact_face": "(311)", "contact_strains_percent": [1.6, -4.7], "area_angstrom2": 44.8, "formula": "C130La16", "electron_barrier_eV": 4.02, "hole_barrier_eV": 1.27, "interface_energy_J_per_m2": 3.06, "k_mesh": [4, 4, 1], "largest_force_eV_per_angstrom": 0.226, "relaxation_settled": true, "thickest_mixed_layer_angstrom": 0.0, "contact_atoms": 16, "contact_atoms_over_3.6_angstrom_from_the_semiconductors": 8, "structure_from_the_learned_potential": {"lattice_angstrom": [[-5.035, 3.561, 0.0], [-2.518, -7.121, 0.0], [-0.708, 1.589, 27.967]], "species": ["La", "La", "La", "La", "La", "La", "C", "C", "C", "C", "C", "C", "C", "C", "C", "C", "C", "C", "C", "C", "C", "C", "C", "C", "C", "C", "C", "C", "C", "C", "C", "C", "C", "C", "C", "C", "C", "C", "C", "C", "C", "C", "C", "C", "C", "C", "C", "C", "C", "C", "C", "C", "C", "C", "C", "C", "C", "C", "C", "C", "C", "C", "C", "C", "C", "C", "C", "C", "C", "C", "C", "C", "C", "C", "C", "C", "C", "C", "C", "C", "C", "C", "C", "C", "C", "C", "C", "C", "C", "C", "C", "C", "C", "C", "C", "C", "C", "C", "C", "C", "C", "C", "C", "C", "C", "C", "C", "C", "C", "C", "C", "C", "C", "C", "C", "C", "C", "C", "C", "C", "C", "C", "C", "C", "C", "C", "C", "C", "C", "C", "C", "C", "C", "C", "C", "C", "La", "La", "La", "La", "La", "La", "La", "La", "La", "La"], "cartesian_positions_angstrom": [[-0.475, -1.442, -12.059], [-1.665, -5.08, -11.767], [-1.221, 0.372, -8.881], [-2.568, -3.101, -8.856], [-4.336, 0.429, -8.92], [-5.666, -3.106, -8.872], [-1.246, -1.745, -6.974], [-2.547, -0.916, -6.976], [-5.004, 2.653, -6.942], [-3.82, -1.761, -6.954], [-3.747, 1.841, -6.895], [-5.085, -0.952, -6.896], [-5.019, -4.481, -6.855], [-3.779, -5.276, -6.822], [-6.337, -1.734, -6.852], [-2.543, -4.518, -6.809], [-1.262, -2.664, -5.699], [-2.529, -0.007, -5.695], [-3.777, 0.877, -5.687], [-7.555, -3.555, -5.674], [-5.047, 0.018, -5.688], [-2.524, -3.528, -5.66], [-3.783, -2.665, -5.681], [-1.269, 0.854, -5.66], [-5.033, -3.531, -5.656], [-6.303, -2.687, -5.658], [-2.526, -0.895, -4.424], [-3.786, -1.771, -4.421], [-1.258, -1.773, -4.42], [-3.772, 1.777, -4.411], [-6.304, -1.781, -4.404], [-2.524, -4.45, -4.401], [-5.034, 2.667, -4.418], [-3.784, -5.344, -4.407], [-5.031, -4.445, -4.409], [-5.047, -0.884, -4.412], [-2.518, 0.0, -3.147], [-3.777, -2.67, -3.147], [-5.036, -3.561, -3.147], [-3.777, 0.89, -3.147], [0.0, 0.0, -3.147], [-1.259, -2.67, -3.147], [-2.518, -3.561, -3.147], [-1.259, 0.89, -3.147], [-5.036, 0.0, -3.147], [-6.294, -2.67, -3.147], [-3.777, -5.341, -1.888], [-2.518, -0.89, -1.888], [-3.777, -1.78, -1.888], [-5.036, -4.451, -1.888], [-6.294, -1.78, -1.888], [-5.036, 2.67, -1.888], [-1.259, -1.78, -1.888], [-2.518, -4.451, -1.888], [-3.777, 1.78, -1.888], [-5.036, -0.89, -1.888], [-2.518, -3.561, -0.629], [-1.259, 0.89, -0.629], [-2.518, 0.0, -0.629], [-3.777, -2.67, -0.629], [-5.036, 0.0, -0.629], [-6.294, -2.67, -0.629], [0.0, 0.0, -0.629], [-1.259, -2.67, -0.629], [-5.036, -3.561, -0.629], [-3.777, 0.89, -0.629], [-1.259, -1.78, 0.629], [-2.518, -4.451, 0.629], [-3.777, -5.341, 0.629], [-2.518, -0.89, 0.629], [-3.777, 1.78, 0.629], [-5.036, -0.89, 0.629], [-6.294, -1.78, 0.629], [-5.036, 2.67, 0.629], [-3.777, -1.78, 0.629], [-5.036, -4.451, 0.629], [0.0, 0.0, 1.888], [-1.259, -2.67, 1.888], [-2.518, -3.561, 1.888], [-1.259, 0.89, 1.888], [-5.036, -3.561, 1.888], [-3.777, 0.89, 1.888], [-5.036, 0.0, 1.888], [-6.294, -2.67, 1.888], [-2.518, 0.0, 1.888], [-3.777, -2.67, 1.888], [-6.294, -1.78, 3.147], [-5.036, 2.67, 3.147], [-1.259, -1.78, 3.147], [-2.518, -4.451, 3.147], [-3.777, -1.78, 3.147], [-5.036, -4.451, 3.147], [-3.777, 1.78, 3.147], [-5.036, -0.89, 3.147], [-3.777, -5.341, 3.147], [-2.518, -0.89, 3.147], [-2.526, -7.121, 4.401], [-5.035, -3.563, 4.412], [-1.259, -2.663, 4.413], [-2.515, 0.002, 4.413], [-3.778, 0.896, 4.396], [-2.52, -3.559, 4.414], [-5.036, 0.006, 4.413], [-6.296, -2.674, 4.413], [-1.261, 0.902, 4.403], [-3.782, -2.665, 4.412], [-5.036, 2.677, 5.655], [-3.783, 1.778, 5.658], [-5.039, -4.448, 5.667], [-2.517, -0.898, 5.661], [-1.259, -1.78, 5.664], [-2.518, -4.456, 5.671], [-3.781, -5.336, 5.665], [-5.039, -0.885, 5.673], [-6.288, -1.781, 5.68], [-3.78, -1.777, 5.679], [-3.776, 0.854, 6.915], [-2.516, 0.006, 6.918], [-1.268, 0.875, 6.914], [-2.523, -7.095, 6.906], [-1.269, -2.693, 6.933], [-5.035, -3.527, 6.933], [-5.042, 0.007, 6.942], [-6.3, -2.669, 6.948], [-2.53, -3.555, 6.942], [-3.775, -2.667, 6.948], [-3.792, 1.836, 8.079], [-5.027, 2.614, 8.071], [-5.062, -4.518, 8.107], [-1.238, -1.711, 8.114], [-3.817, -5.318, 8.149], [-2.482, -0.909, 8.161], [-3.742, -1.727, 8.189], [-2.568, -4.485, 8.197], [-5.039, -0.911, 8.223], [-6.325, -1.761, 8.229], [-3.396, 0.405, 10.147], [-2.887, -6.698, 10.133], [-4.745, -3.089, 10.132], [-1.535, -3.199, 10.171], [-3.706, -5.144, 13.314], [-2.484, -1.507, 13.195], [-4.217, 2.104, 12.886], [-5.471, -1.517, 13.193], [-4.282, 0.554, 16.022], [-5.528, -3.005, 15.967]]}, "structure_relaxed_in_r2scan": {"lattice_angstrom": [[-5.035, 3.561, 0.0], [-2.518, -7.121, 0.0], [-0.742, 1.671, 28.404]], "species": ["La", "La", "La", "La", "La", "La", "C", "C", "C", "C", "C", "C", "C", "C", "C", "C", "C", "C", "C", "C", "C", "C", "C", "C", "C", "C", "C", "C", "C", "C", "C", "C", "C", "C", "C", "C", "C", "C", "C", "C", "C", "C", "C", "C", "C", "C", "C", "C", "C", "C", "C", "C", "C", "C", "C", "C", "C", "C", "C", "C", "C", "C", "C", "C", "C", "C", "C", "C", "C", "C", "C", "C", "C", "C", "C", "C", "C", "C", "C", "C", "C", "C", "C", "C", "C", "C", "C", "C", "C", "C", "C", "C", "C", "C", "C", "C", "C", "C", "C", "C", "C", "C", "C", "C", "C", "C", "C", "C", "C", "C", "C", "C", "C", "C", "C", "C", "C", "C", "C", "C", "C", "C", "C", "C", "C", "C", "C", "C", "C", "C", "C", "C", "C", "C", "C", "C", "La", "La", "La", "La", "La", "La", "La", "La", "La", "La"], "cartesian_positions_angstrom": [[-0.344, -1.485, -12.045], [-1.603, -5.203, -12.134], [-0.965, 0.247, -8.872], [-2.17, -3.056, -8.878], [-4.057, 0.26, -8.863], [-5.458, -3.133, -8.8], [-1.215, -1.726, -6.931], [-2.512, -0.921, -6.952], [-4.987, 2.652, -6.854], [-3.781, -1.785, -6.959], [-3.75, 1.864, -6.875], [-5.072, -0.96, -6.916], [-5.02, -4.511, -6.805], [-3.783, -5.303, -6.854], [-6.336, -1.752, -6.858], [-2.542, -4.531, -6.854], [-1.248, -2.68, -5.694], [-2.515, -0.006, -5.687], [-3.77, 0.86, -5.688], [-7.551, -3.548, -5.651], [-5.039, 0.004, -5.693], [-2.518, -3.535, -5.686], [-3.776, -2.674, -5.684], [-1.261, 0.861, -5.656], [-5.033, -3.539, -5.648], [-6.304, -2.692, -5.648], [-2.514, -0.896, -4.412], [-3.773, -1.774, -4.416], [-1.259, -1.786, -4.416], [-3.777, 1.775, -4.406], [-6.292, -1.773, -4.401], [-2.516, -4.452, -4.408], [-5.036, 2.657, -4.401], [-3.782, -5.338, -4.402], [-5.037, -4.456, -4.392], [-5.036, -0.89, -4.409], [-2.518, 0.0, -3.147], [-3.777, -2.67, -3.147], [-5.036, -3.561, -3.147], [-3.777, 0.89, -3.147], [0.0, 0.0, -3.147], [-1.259, -2.67, -3.147], [-2.518, -3.561, -3.147], [-1.259, 0.89, -3.147], [-5.036, 0.0, -3.147], [-6.294, -2.67, -3.147], [-3.777, -5.341, -1.888], [-2.518, -0.89, -1.888], [-3.777, -1.78, -1.888], [-5.036, -4.451, -1.888], [-6.294, -1.78, -1.888], [-5.036, 2.67, -1.888], [-1.259, -1.78, -1.888], [-2.518, -4.451, -1.888], [-3.777, 1.78, -1.888], [-5.036, -0.89, -1.888], [-2.518, -3.561, -0.629], [-1.259, 0.89, -0.629], [-2.518, 0.0, -0.629], [-3.777, -2.67, -0.629], [-5.036, 0.0, -0.629], [-6.294, -2.67, -0.629], [0.0, 0.0, -0.629], [-1.259, -2.67, -0.629], [-5.036, -3.561, -0.629], [-3.777, 0.89, -0.629], [-1.259, -1.78, 0.629], [-2.518, -4.451, 0.629], [-3.777, -5.341, 0.629], [-2.518, -0.89, 0.629], [-3.777, 1.78, 0.629], [-5.036, -0.89, 0.629], [-6.294, -1.78, 0.629], [-5.036, 2.67, 0.629], [-3.777, -1.78, 0.629], [-5.036, -4.451, 0.629], [0.0, 0.0, 1.888], [-1.259, -2.67, 1.888], [-2.518, -3.561, 1.888], [-1.259, 0.89, 1.888], [-5.036, -3.561, 1.888], [-3.777, 0.89, 1.888], [-5.036, 0.0, 1.888], [-6.294, -2.67, 1.888], [-2.518, 0.0, 1.888], [-3.777, -2.67, 1.888], [-6.294, -1.78, 3.147], [-5.036, 2.67, 3.147], [-1.259, -1.78, 3.147], [-2.518, -4.451, 3.147], [-3.777, -1.78, 3.147], [-5.036, -4.451, 3.147], [-3.777, 1.78, 3.147], [-5.036, -0.89, 3.147], [-3.777, -5.341, 3.147], [-2.518, -0.89, 3.147], [-2.518, -7.118, 4.398], [-5.038, -3.556, 4.408], [-1.262, -2.673, 4.409], [-2.52, 0.002, 4.402], [-3.78, 0.888, 4.4], [-2.518, -3.559, 4.408], [-5.04, 0.002, 4.408], [-6.297, -2.67, 4.408], [-1.26, 0.888, 4.401], [-3.777, -2.672, 4.41], [-5.035, 2.666, 5.652], [-3.78, 1.781, 5.653], [-5.036, -4.449, 5.666], [-2.52, -0.9, 5.656], [-1.261, -1.783, 5.671], [-2.521, -4.449, 5.668], [-3.778, -5.331, 5.654], [-5.038, -0.894, 5.674], [-6.296, -1.773, 5.672], [-3.779, -1.782, 5.675], [-3.778, 0.858, 6.91], [-2.51, 0.011, 6.904], [-1.261, 0.868, 6.898], [-2.514, -7.1, 6.909], [-1.255, -2.701, 6.954], [-5.039, -3.534, 6.952], [-5.034, -0.004, 6.95], [-6.298, -2.672, 6.941], [-2.528, -3.552, 6.952], [-3.772, -2.674, 6.956], [-3.78, 1.828, 8.07], [-5.015, 2.622, 8.087], [-5.055, -4.548, 8.121], [-1.225, -1.702, 8.141], [-3.821, -5.321, 8.092], [-2.466, -0.906, 8.125], [-3.731, -1.721, 8.194], [-2.564, -4.518, 8.173], [-5.034, -0.902, 8.226], [-6.31, -1.762, 8.205], [-3.432, 0.385, 10.096], [-2.955, -6.594, 10.095], [-4.822, -2.938, 10.093], [-1.671, -3.271, 10.167], [-3.86, -4.923, 13.378], [-2.578, -1.084, 13.376], [-4.453, 1.887, 13.216], [-5.544, -1.849, 13.369], [-4.395, 0.705, 16.295], [-5.546, -3.013, 16.375]]}}, {"contact_face": "(100)", "contact_strains_percent": [1.1, -4.7], "area_angstrom2": 53.8, "formula": "C154La24", "electron_barrier_eV": 4.15, "hole_barrier_eV": 1.15, "interface_energy_J_per_m2": 2.94, "k_mesh": [6, 4, 1], "largest_force_eV_per_angstrom": 0.191, "relaxation_settled": true, "thickest_mixed_layer_angstrom": 0.0, "contact_atoms": 24, "contact_atoms_over_3.6_angstrom_from_the_semiconductors": 16, "structure_from_the_learned_potential": {"lattice_angstrom": [[5.035, 0.0, 0.0], [0.0, 10.682, 0.0], [2.525, -0.913, 33.328]], "species": ["La", "La", "La", "La", "La", "La", "La", "La", "C", "C", "C", "C", "C", "C", "C", "C", "C", "C", "C", "C", "C", "C", "C", "C", "C", "C", "C", "C", "C", "C", "C", "C", "C", "C", "C", "C", "C", "C", "C", "C", "C", "C", "C", "C", "C", "C", "C", "C", "C", "C", "C", "C", "C", "C", "C", "C", "C", "C", "C", "C", "C", "C", "C", "C", "C", "C", "C", "C", "C", "C", "C", "C", "C", "C", "C", "C", "C", "C", "C", "C", "C", "C", "C", "C", "C", "C", "C", "C", "C", "C", "C", "C", "C", "C", "C", "C", "C", "C", "C", "C", "C", "C", "C", "C", "C", "C", "C", "C", "C", "C", "C", "C", "C", "C", "C", "C", "C", "C", "C", "C", "C", "C", "C", "C", "C", "C", "C", "C", "C", "C", "C", "C", "C", "C", "C", "C", "C", "C", "C", "C", "C", "C", "C", "C", "C", "C", "C", "C", "C", "C", "C", "C", "C", "C", "C", "C", "C", "C", "C", "C", "C", "C", "La", "La", "La", "La", "La", "La", "La", "La", "La", "La", "La", "La", "La", "La", "La", "La"], "cartesian_positions_angstrom": [[-0.034, 10.284, -13.397], [2.499, 2.134, -13.298], [-0.021, 4.9, -13.21], [2.475, 7.519, -13.108], [2.504, 4.778, -10.403], [2.483, 9.84, -10.098], [5.01, 2.063, -10.032], [5.032, 6.721, -9.373], [1.737, 8.24, -8.286], [3.293, 8.243, -8.292], [2.515, 6.973, -8.247], [3.795, 4.411, -8.184], [1.243, 4.413, -8.182], [5.037, 0.044, -8.146], [2.52, 3.607, -8.155], [3.781, 0.845, -8.143], [1.252, 0.847, -8.142], [5.038, 3.595, -8.111], [2.517, 0.083, -8.0], [-0.002, 9.727, -7.002], [3.729, 8.905, -6.953], [1.303, 8.906, -6.95], [2.517, 2.652, -6.956], [2.519, 6.196, -6.946], [3.792, 5.357, -6.92], [1.249, 1.804, -6.919], [3.784, 1.801, -6.917], [1.246, 5.356, -6.918], [5.034, 2.664, -6.906], [5.037, 6.204, -6.901], [2.516, 9.842, -6.825], [3.773, 7.996, -5.698], [5.041, 7.117, -5.699], [1.269, 8.002, -5.692], [2.519, 7.106, -5.685], [5.034, 10.67, -5.68], [2.519, 3.549, -5.671], [3.77, 4.439, -5.658], [1.253, 0.896, -5.657], [1.265, 4.437, -5.657], [3.781, 0.898, -5.651], [5.035, 3.563, -5.648], [2.517, 0.021, -5.614], [3.773, 8.891, -4.422], [5.031, 9.781, -4.416], [1.259, 8.898, -4.417], [2.516, 6.23, -4.412], [2.516, 2.667, -4.407], [1.257, 5.343, -4.408], [3.775, 5.343, -4.408], [5.034, 6.236, -4.406], [5.037, 2.676, -4.394], [1.251, 1.782, -4.4], [2.519, 9.793, -4.389], [3.784, 1.786, -4.397], [0.0, 7.121, -3.147], [3.777, 4.451, -3.147], [0.0, 0.0, -3.147], [3.777, 8.011, -3.147], [0.0, 3.561, -3.147], [3.777, 0.89, -3.147], [2.518, 7.121, -3.147], [1.259, 4.451, -3.147], [2.518, 0.0, -3.147], [1.259, 8.011, -3.147], [2.518, 3.561, -3.147], [1.259, 0.89, -3.147], [1.259, 8.902, -1.888], [0.0, 6.231, -1.888], [1.259, 1.78, -1.888], [0.0, 9.792, -1.888], [1.259, 5.341, -1.888], [0.0, 2.67, -1.888], [3.777, 8.902, -1.888], [2.518, 6.231, -1.888], [3.777, 1.78, -1.888], [2.518, 9.792, -1.888], [3.777, 5.341, -1.888], [2.518, 2.67, -1.888], [2.518, 0.0, -0.629], [1.259, 8.011, -0.629], [2.518, 3.561, -0.629], [1.259, 0.89, -0.629], [2.518, 7.121, -0.629], [1.259, 4.451, -0.629], [0.0, 0.0, -0.629], [3.777, 8.011, -0.629], [0.0, 3.561, -0.629], [3.777, 0.89, -0.629], [0.0, 7.121, -0.629], [3.777, 4.451, -0.629], [3.777, 1.78, 0.629], [2.518, 9.792, 0.629], [3.777, 5.341, 0.629], [2.518, 2.67, 0.629], [3.777, 8.902, 0.629], [2.518, 6.231, 0.629], [1.259, 1.78, 0.629], [0.0, 9.792, 0.629], [1.259, 5.341, 0.629], [0.0, 2.67, 0.629], [1.259, 8.902, 0.629], [0.0, 6.231, 0.629], [0.0, 3.561, 1.888], [3.777, 0.89, 1.888], [0.0, 7.121, 1.888], [3.777, 4.451, 1.888], [0.0, 0.0, 1.888], [3.777, 8.011, 1.888], [2.518, 3.561, 1.888], [1.259, 0.89, 1.888], [2.518, 7.121, 1.888], [1.259, 4.451, 1.888], [2.518, 0.0, 1.888], [1.259, 8.011, 1.888], [1.259, 5.341, 3.147], [0.0, 2.67, 3.147], [1.259, 8.902, 3.147], [0.0, 6.231, 3.147], [1.259, 1.78, 3.147], [0.0, 9.792, 3.147], [3.777, 5.341, 3.147], [2.518, 2.67, 3.147], [3.777, 8.902, 3.147], [2.518, 6.231, 3.147], [3.777, 1.78, 3.147], [2.518, 9.792, 3.147], [-0.001, 7.142, 4.363], [2.517, 0.002, 4.393], [1.256, 0.883, 4.402], [3.78, 0.882, 4.401], [3.772, 8.019, 4.401], [1.262, 8.018, 4.401], [0.0, -0.002, 4.407], [-0.0, 3.553, 4.419], [2.518, 7.111, 4.424], [3.781, 4.445, 4.43], [1.254, 4.445, 4.431], [2.518, 3.56, 4.44], [5.036, 6.283, 5.573], [2.518, 2.642, 5.639], [2.518, 9.787, 5.651], [3.766, 1.8, 5.66], [1.27, 1.8, 5.662], [1.265, 8.927, 5.664], [3.77, 8.929, 5.664], [0.001, 2.644, 5.683], [1.215, 5.347, 5.696], [3.822, 5.347, 5.693], [0.001, 9.785, 5.692], [2.52, 6.174, 5.747], [5.036, 7.21, 6.747], [2.52, 0.041, 6.851], [3.773, 7.972, 6.881], [1.264, 7.971, 6.886], [0.002, 0.049, 6.899], [2.52, 7.169, 6.901], [3.762, 0.856, 6.922], [1.277, 0.856, 6.924], [5.033, 3.414, 6.983], [4.254, 4.677, 7.028], [0.777, 4.68, 7.033], [2.512, 3.161, 8.112], [2.495, 9.189, 8.769], [5.008, 6.28, 8.84], [5.02, 1.24, 9.138], [5.006, 3.921, 11.858], [2.502, 1.289, 11.984], [5.032, 9.233, 12.068], [2.507, 6.688, 12.139], [2.507, 9.286, 14.642], [5.026, 6.563, 14.536], [2.513, 3.895, 14.549], [5.025, 1.323, 14.548], [5.028, 9.249, 17.534], [2.513, 6.552, 17.517], [5.025, 3.997, 17.549], [2.504, 1.306, 17.469]]}, "structure_relaxed_in_r2scan": {"lattice_angstrom": [[5.035, 0.0, 0.0], [0.0, 10.682, 0.0], [2.505, -1.048, 33.629]], "species": ["La", "La", "La", "La", "La", "La", "La", "La", "C", "C", "C", "C", "C", "C", "C", "C", "C", "C", "C", "C", "C", "C", "C", "C", "C", "C", "C", "C", "C", "C", "C", "C", "C", "C", "C", "C", "C", "C", "C", "C", "C", "C", "C", "C", "C", "C", "C", "C", "C", "C", "C", "C", "C", "C", "C", "C", "C", "C", "C", "C", "C", "C", "C", "C", "C", "C", "C", "C", "C", "C", "C", "C", "C", "C", "C", "C", "C", "C", "C", "C", "C", "C", "C", "C", "C", "C", "C", "C", "C", "C", "C", "C", "C", "C", "C", "C", "C", "C", "C", "C", "C", "C", "C", "C", "C", "C", "C", "C", "C", "C", "C", "C", "C", "C", "C", "C", "C", "C", "C", "C", "C", "C", "C", "C", "C", "C", "C", "C", "C", "C", "C", "C", "C", "C", "C", "C", "C", "C", "C", "C", "C", "C", "C", "C", "C", "C", "C", "C", "C", "C", "C", "C", "C", "C", "C", "C", "C", "C", "C", "C", "C", "C", "La", "La", "La", "La", "La", "La", "La", "La", "La", "La", "La", "La", "La", "La", "La", "La"], "cartesian_positions_angstrom": [[0.001, 10.575, -13.428], [2.516, 2.495, -13.423], [-0.0, 5.219, -13.342], [2.509, 7.857, -13.585], [2.521, 4.95, -10.426], [2.523, 9.772, -10.164], [5.038, 2.197, -9.972], [5.039, 6.76, -9.292], [1.747, 8.238, -8.271], [3.296, 8.238, -8.271], [2.521, 6.957, -8.238], [3.784, 4.412, -8.159], [1.259, 4.411, -8.159], [5.039, 0.058, -8.08], [2.521, 3.62, -8.147], [3.794, 0.809, -8.124], [1.248, 0.809, -8.124], [5.039, 3.634, -8.069], [2.521, 0.054, -8.029], [0.004, 9.699, -6.997], [3.733, 8.896, -6.941], [1.31, 8.894, -6.939], [2.525, 2.661, -6.963], [2.519, 6.203, -6.926], [3.79, 5.364, -6.918], [1.264, 1.808, -6.945], [3.784, 1.806, -6.944], [1.25, 5.36, -6.917], [5.041, 2.668, -6.916], [5.039, 6.194, -6.848], [2.521, 9.83, -6.839], [3.77, 8.007, -5.681], [5.035, 7.133, -5.682], [1.268, 8.002, -5.681], [2.52, 7.117, -5.676], [5.04, 10.674, -5.68], [2.521, 3.553, -5.665], [3.777, 4.433, -5.658], [1.259, 0.893, -5.667], [1.264, 4.432, -5.654], [3.785, 0.891, -5.665], [5.038, 3.561, -5.649], [2.521, 0.023, -5.624], [3.778, 8.901, -4.412], [5.039, 9.784, -4.415], [1.264, 8.9, -4.414], [2.52, 6.229, -4.41], [2.524, 2.659, -4.406], [1.261, 5.344, -4.408], [3.779, 5.342, -4.41], [5.037, 6.233, -4.403], [5.042, 2.669, -4.397], [1.258, 1.781, -4.406], [2.52, 9.795, -4.392], [3.79, 1.782, -4.406], [0.0, 7.121, -3.147], [3.777, 4.451, -3.147], [0.0, 0.0, -3.147], [3.777, 8.011, -3.147], [0.0, 3.561, -3.147], [3.777, 0.89, -3.147], [2.518, 7.121, -3.147], [1.259, 4.451, -3.147], [2.518, 0.0, -3.147], [1.259, 8.011, -3.147], [2.518, 3.561, -3.147], [1.259, 0.89, -3.147], [1.259, 8.902, -1.888], [0.0, 6.231, -1.888], [1.259, 1.78, -1.888], [0.0, 9.792, -1.888], [1.259, 5.341, -1.888], [0.0, 2.67, -1.888], [3.777, 8.902, -1.888], [2.518, 6.231, -1.888], [3.777, 1.78, -1.888], [2.518, 9.792, -1.888], [3.777, 5.341, -1.888], [2.518, 2.67, -1.888], [2.518, 0.0, -0.629], [1.259, 8.011, -0.629], [2.518, 3.561, -0.629], [1.259, 0.89, -0.629], [2.518, 7.121, -0.629], [1.259, 4.451, -0.629], [0.0, 0.0, -0.629], [3.777, 8.011, -0.629], [0.0, 3.561, -0.629], [3.777, 0.89, -0.629], [0.0, 7.121, -0.629], [3.777, 4.451, -0.629], [3.777, 1.78, 0.629], [2.518, 9.792, 0.629], [3.777, 5.341, 0.629], [2.518, 2.67, 0.629], [3.777, 8.902, 0.629], [2.518, 6.231, 0.629], [1.259, 1.78, 0.629], [0.0, 9.792, 0.629], [1.259, 5.341, 0.629], [0.0, 2.67, 0.629], [1.259, 8.902, 0.629], [0.0, 6.231, 0.629], [0.0, 3.561, 1.888], [3.777, 0.89, 1.888], [0.0, 7.121, 1.888], [3.777, 4.451, 1.888], [0.0, 0.0, 1.888], [3.777, 8.011, 1.888], [2.518, 3.561, 1.888], [1.259, 0.89, 1.888], [2.518, 7.121, 1.888], [1.259, 4.451, 1.888], [2.518, 0.0, 1.888], [1.259, 8.011, 1.888], [1.259, 5.341, 3.147], [0.0, 2.67, 3.147], [1.259, 8.902, 3.147], [0.0, 6.231, 3.147], [1.259, 1.78, 3.147], [0.0, 9.792, 3.147], [3.777, 5.341, 3.147], [2.518, 2.67, 3.147], [3.777, 8.902, 3.147], [2.518, 6.231, 3.147], [3.777, 1.78, 3.147], [2.518, 9.792, 3.147], [0.0, 7.144, 4.371], [2.518, 0.004, 4.394], [1.257, 0.876, 4.4], [3.78, 0.876, 4.4], [3.774, 8.014, 4.41], [1.262, 8.014, 4.41], [0.001, -0.004, 4.414], [0.001, 3.558, 4.413], [2.518, 7.115, 4.42], [3.782, 4.443, 4.42], [1.256, 4.443, 4.42], [2.519, 3.567, 4.429], [5.035, 6.272, 5.584], [2.518, 2.634, 5.598], [2.518, 9.793, 5.664], [3.767, 1.807, 5.663], [1.269, 1.807, 5.663], [1.261, 8.932, 5.686], [3.776, 8.932, 5.686], [0.0, 2.65, 5.669], [1.213, 5.336, 5.679], [3.822, 5.336, 5.679], [0.0, 9.786, 5.713], [2.517, 6.145, 5.741], [5.035, 7.178, 6.772], [2.518, 0.081, 6.818], [3.764, 7.937, 6.871], [1.271, 7.937, 6.871], [0.0, 0.068, 6.895], [2.518, 7.186, 6.824], [3.772, 0.861, 6.904], [1.263, 0.861, 6.904], [5.036, 3.4, 6.983], [4.259, 4.678, 7.012], [0.777, 4.678, 7.012], [2.517, 3.217, 8.062], [2.515, 9.31, 8.716], [5.035, 6.22, 8.904], [5.035, 1.355, 9.17], [5.04, 4.244, 12.129], [2.525, 1.582, 12.131], [5.038, 9.564, 12.16], [2.523, 6.972, 12.17], [2.522, 9.565, 14.707], [5.045, 6.861, 14.823], [2.518, 4.205, 14.772], [5.04, 1.526, 14.773], [5.021, 9.477, 17.518], [2.506, 6.787, 17.553], [5.022, 4.062, 17.578], [2.499, 1.473, 17.599]]}}], "notes_on_the_results": {"notes": ["the relaxation of cells 1 and 2 stopped before it had settled, so those values aren't a fully relaxed interface's", "in cell 2 the thin contact has sheared, changed its structure or lost its order, as most atoms in its middle have left its crystal's sites, and the interface energy includes what that gained"]}, "run_times": ["structure search with the learned potential PET-MAD, 5 runs (116 to 178 atoms): 554 to 1,531 s each on 16 vCPUs (AMD EPYC).", "r²SCAN relaxation in our DFT code, 4 runs (146 to 178 atoms): 250 to 475 s each on 16 vCPUs (AMD EPYC, Intel Xeon).", "r²SCAN single point in our DFT code (168 atoms): 556 s on 16 vCPUs (Intel Xeon).", "r²SCAN single point in our DFT code, 3 runs (146 to 178 atoms): 49 to 190 s each on 16 vCPUs (AMD EPYC)."]}